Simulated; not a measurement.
{"formula": "BaY2O4", "space_group": "Pnma", "property": "point defect", "of": {"defect": "Mn on Y's site", "site": ["Y", "4c", 0.0735, 0.25, 0.3889]}, "method": {"name": "r²SCAN supercell at one k-point, searched from several starting structures in PBEsol, corrected for its size, and set against HSE06's band edges", "program": "VASP 6.6.1, with our DFT code for the band edges and the permittivity, and pydefect 0.10.1 for the correction", "known_error": "Twenty-nine levels of Ti to Cu, nearly all in tetrahedral semiconductors, were 0.2 eV from measured ones on average, but both in gaps of over 3.5 eV were 0.8 too high; formation energies were 0.5 eV off for Schottky and Frenkel pairs, nearly all in halides, and a like calculation of neutral oxygen vacancies was 0.8 eV off."}, "notes": ["Only the nearest neighbours are listed, so longer bonds may be left out. An element's sites are numbered in the order in which the structure lists them.", "The remaining notes are on the crystal's structure and ground state.", "The gap in r²SCAN is typically 20 to 30% too narrow, by our tests."], "caution": "Some of these results are doubtful; see the notes after them.", "structure": {"cell": {"a": 10.412, "b": 3.455, "c": 12.127}, "sites": [["Ba", "4c", 0.2468, 0.25, 0.1491], ["Y", "4c", 0.0735, 0.25, 0.3889], ["Y", "4c", 0.078, 0.25, 0.8911], ["O", "4c", 0.0709, 0.25, 0.5742], ["O", "4c", 0.2906, 0.25, 0.8405], ["O", "4c", 0.384, 0.25, 0.5183], ["O", "4c", 0.4813, 0.25, 0.283]], "relaxed_in": "r²SCAN", "starting_structure": "a calculated one from the Materials Project"}, "values": {"stable_charges": null, "transition_levels": null, "formation_energy_with_fermi_level_at_valence_band_top_eV": null, "formation_energy_with_fermi_level_in_mid_gap_eV": null}, "ground_state": {"method": "r²SCAN", "program": "our DFT code", "energy_above_hull_meV_per_atom": 0, "magnetic_order": "none"}, "notes_on_the_results": {"notes": ["Charges from +4 to −2 were calculated, in a supercell of 84 atoms whose images lie 10.4 Å apart. There, at one mean-value k-point, away from Γ, VASP relaxed 132 defect structures with PBEsol, and then, with r²SCAN, the best at each charge that the defect held. A relaxation stops, often at its first step in the second functional, once it is predicted to gain under 4 meV more in the first or 8 meV in the second, and that gain is counted. One that runs out of steps may have up to 50 meV left. The size correction (after Kumagai and Oba) uses a static permittivity of 17.5 to 18.7 by axis. Each of two sites of Y had its own search through the charges. The numbers here are for the site Y1, on which the defect costs least in r²SCAN, to within 0.05 eV, at a charge of 0.", "The band edges are HSE06's, by our DFT code, 4.8 eV apart. Aligned by the mean electrostatic potential, HSE06's valence-band top lies 0.76 eV below r²SCAN's, and its conduction-band bottom 0.27 eV above r²SCAN's, whose gap is 3.81 eV with the supercell's settings. Unless it is said below, a deep level stays put while those edges move, so its depth changes by that edge's shift.", "The defect's levels aren't settled, since at a charge of +1 and 0 a run didn't finish or didn't settle.", "The study goes on without counting those runs of the defect, so none of the numbers below is settled. As the Fermi level rises through the gap, the defect's charge goes from +2 to +1, then 0, then −1. (+2/+1) lies 0.46 eV above the valence-band top and 4.38 eV below the conduction-band bottom. (+1/0) lies 2.17 eV above the valence-band top and 2.67 eV below the conduction-band bottom. (0/−1) lies 2.84 eV above the valence-band top and 1.99 eV below the conduction-band bottom.", "At a charge of +2, with two unpaired electrons and 82% of the atoms' spin on one Mn, it has 6 O at 1.85 to 2.18 Å, where Y had 6 O at 2.25 to 2.33 Å. At a charge of +1, with three unpaired electrons and 96% of the atoms' spin on one Mn, it has 6 O at 1.94 to 2.07 Å, where Y had 6 O at 2.25 to 2.33 Å. At a charge of 0, with four unpaired electrons and 96% of the atoms' spin on one Mn, it has 4 O at 1.91 to 1.98 Å, where Y had 6 O at 2.25 to 2.33 Å (of which 2 O are now 2.75 to 2.93 Å away), and lies 0.5 Å off the site. At a charge of −1, with five unpaired electrons and 95% of the atoms' spin on one Mn, it has 4 O at 2.14 to 2.24 Å, where Y had 6 O at 2.25 to 2.33 Å (of which 2 O are now 2.61 Å away).", "Formation energy, not settled: 1.49 eV with the Fermi level in mid-gap (−1.14 eV at the valence-band top and −0.51 eV at the conduction-band bottom), under the conditions of growth that favour the defect most, with chemical potentials, counted from the elements at 0 K, of −1.29 eV for Mn and −5.04 eV for Y, in equilibrium with solid BaYMnO₄ (structure by analogy). Where the energy is below zero, the defect would form until it had moved the Fermi level.", "At a charge of +1 the defect can capture an electron from the conduction-band bottom, which frees 2.67 eV. Its luminescence isn't settled, since its levels aren't, so these numbers are only for information. The atoms then move, by 5.3 amu^½ Å in mass-weighted distance, and give 1.57 eV to phonons, so the emission peaks at 1.10 eV. Of that relaxation, 0.33 eV is the correction for the cell's size, mostly for the ions' polarisation beyond it. The motion and its forces are only those within the cell. By the forces that set off that motion, the phonons' mean energy is 54 meV, and so the Huang–Rhys factor is 29. That makes the band 0.69 eV wide at half its height in the cold, and 0.78 eV at 300 K. The two states' parabolas cross 0.19 eV up, which is the classical barrier to capture without light. Any error in HSE06's gap passes into these energies.", "At a charge of +4, +2, +1 and 0 at least one starting structure didn't settle, or rearranged the whole cell, and is left out. Where Mn has a partly filled d or f shell, its levels are less sure, since r²SCAN misplaces such a shell. At a charge of +4 a state with two unpaired electrons lay lowest in PBEsol, but had some of its charge in a band. So the one that was kept, with no unpaired electrons, may be an excited state, and that charge more stable than it seems.", "The levels on the other site are only for information, and are from r²SCAN's energies, counted from HSE06's valence-band top. On Y2 it costs 0.13 eV more in mid-gap, and has (+3/+2) at 0.32 eV; (+2/+1) at 0.46 eV; (+1/0) at 2.47 eV; (0/−1) at 2.79 eV.", "The remaining notes are on the crystal's structure and ground state.", "Learned potentials relaxed some other structures of this formula and put them higher, and DFT didn't calculate them, so one may still be lower."]}, "run_times": {"this_property": ["Our DFT code, r²SCAN single point (28 atoms, 24 k-points): 22 s on 4 vCPUs (Intel Xeon 6975P-C).", "Our DFT code, HSE06 single point with band energies (28 atoms, 12 k-points, bands at 4 k-points): 2.0 min on 16 vCPUs (AMD EPYC).", "Our DFT code, r²SCAN single point with band energies (28 atoms, 48 k-points, bands at 4 k-points): 22 s on 4 vCPUs (Intel Xeon 6975P-C).", "Our DFT code, r²SCAN DFPT Γ-point phonons, permittivity and Born charges with their ground state (28 atoms, 24 k-points, further k-points of its own for the field's response): 56 s on 16 vCPUs (AMD EPYC).", "pydefect, finite-size charge corrections, 107 runs: 2 to 4 s each on 4 vCPUs, summing to 4.6 min.", "Its runs, timed or not, include those on the perfect crystal, and any on an element, but not those behind its hull of competing phases."]}}